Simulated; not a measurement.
{"formula": "Zr2N", "space_group": "I4_1/amd", "property": "electric field gradients and quadrupole couplings", "method": {"name": "r²SCAN", "program": "dft", "known_error": "In our tests on 74 crystals, 83 quadrupole couplings of various elements lay typically 10% from the measured ones, and within 25% four times in five, though small ones can be far off."}, "notes": ["The gradients are for atoms at rest. Vzz is the tensor's principal value of largest size. A coupling is the size of eQVzz/h, for the isotope's tabulated quadrupole moment Q (Stone, IAEA, INDC(NDS)-0833, 2021)."], "caution": "Some of these results are doubtful; see the notes after them.", "values": {"sites": {"Zr": {"Vzz_1e21_V_per_m2": 10.2, "asymmetry": 0.61, "isotope": "91Zr", "quadrupole_coupling_size_MHz": 43.6, "highest_NQR_line_MHz": 12.3}, "N": {"Vzz_1e21_V_per_m2": 0.39, "asymmetry": 0.0, "Vzz_axis": "along c (towards a neighbouring Zr)", "isotope": "14N", "quadrupole_coupling_size_MHz": 0.19, "highest_NQR_line_MHz": 0.143}}}, "structure": {"origin_choice": 2, "cell": {"a": 4.522, "c": 9.634}, "sites": [["Zr", "8e", 0, 0.25, 0.1075], ["N", "4a", 0, 0.75, 0.125]], "relaxed_in": "r²SCAN", "starting_structure": "a calculated one from the Alexandria database"}, "ground_state": {"method": "r²SCAN", "program": "dft", "energy_above_hull_meV_per_atom": 5, "magnetic_order": "none"}, "notes_on_the_results": {"notes": ["By Löwdin's projections, N's p orbital along the axis of Vzz holds 1.39 electrons, and the two across it 1.41 each on average. These counts move charge from anions to cations, so they compare only between sites with like neighbours, and to about 0.03 electron. In our tests an imbalance of under 0.2 electron followed the gradient poorly.", "At Zr, a coarser mesh of k-points may change the gradient by up to a quarter, or by 0.04 × 10²¹ V/m² where it is small.", "The remaining notes are on the crystal's structure and ground state.", "The crystal lies 5 meV per atom above another structure of this formula, one from the Materials Project in space group P4_2/mnm."]}, "run_times": {"this_property": ["r²SCAN single point with electric field gradients (6 atoms, 3,888 k-points): 7 s on 16 vCPUs (AMD EPYC).", "r²SCAN single point with electric field gradients (6 atoms, 2,025 k-points): 14 s on 4 vCPUs (AMD EPYC).", "r²SCAN single point (6 atoms, 864 k-points): 11 s on 4 vCPUs (AMD EPYC).", "Together these used 3.5 vCPU-minutes."]}}